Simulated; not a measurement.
{"formula": "In8As7P", "space_group": "F-43m", "property": "point defect", "of": {"defect": "P on In's site", "site": ["In", "16e", 0.1251, 0.1251, 0.1251]}, "method": {"name": "r²SCAN+rVV10 supercell at one k-point, searched from several starting structures in PBEsol, corrected for its size, and set against HSE06's band edges", "program": "VASP 6.6.1, with our DFT code for the band edges and the permittivity, and pydefect 0.10.1 for the correction", "known_error": "This sort of defect wasn't checked systematically, but donors' levels deeper than 0.1 eV were 0.4 eV from measured ones on average, and anion vacancies' 0.6 eV; formation energies were 0.5 eV off for Schottky and Frenkel pairs, nearly all in halides, and a like calculation of neutral oxygen vacancies was 0.8 eV off."}, "notes": ["Only the nearest neighbours are listed, so longer bonds may be left out."], "caution": "Some of these results are doubtful; see the notes after them.", "values": {"host_band_gap_eV": 0.53, "stable_charges": [2, 1, 0], "further_charges_may_be_stable": true, "transition_levels": [{"charges": "+2/+1", "above_valence_band_eV": 0.43, "below_conduction_band_eV": 0.1}, {"charges": "+1/0", "above_valence_band_eV": null, "below_conduction_band_eV": null}], "formation_energy_with_fermi_level_at_valence_band_top_eV": {"+2": 0.6, "+1": 1.03, "0": null}, "formation_energy_with_fermi_level_in_mid_gap_eV": 1.13, "growth_for_these_energies": {"favours_the_defect": "most", "chemical_potentials_from_elements_at_0_K_eV": {"P": 0.0, "In": -0.7}, "in_equilibrium_with": ["elemental P", "solid InAs from the Materials Project"]}, "opposite_growth": {"chemical_potentials_from_elements_at_0_K_eV": {"P": -0.7, "In": 0.0}, "in_equilibrium_with": ["elemental In", "solid InAs from the Materials Project"], "adds_to_formation_energy_eV": 1.41}, "unpaired_electrons": {"+2": 0, "+1": 1}}, "structure": {"cell": {"a": 12.114}, "sites": [["In", "16e", 0.1251, 0.1251, 0.1251], ["In", "16e", 0.6228, 0.6228, 0.6228], ["As", "4a", 0, 0, 0], ["As", "24g", 0.5004, 0.25, 0.25], ["P", "4b", 0.5, 0.5, 0.5]], "relaxed_in": "r²SCAN+rVV10", "starting_structure": "an ordered model of a disordered alloy, made by putting other elements into a structure from the Materials Project or the Crystallography Open Database and relaxing it with the learned potential PET-OMat"}, "ground_state": {"method": "r²SCAN+rVV10", "program": "our DFT code", "energy_above_hull_meV_per_atom": 2, "magnetic_order": "none"}, "notes_on_the_results": {"notes": ["Charges from +2 to 0 were calculated, in a supercell of 64 atoms whose images lie 12.1 Å apart. There, at one mean-value k-point, away from Γ, VASP relaxed nine defect structures with PBEsol, and then, with r²SCAN+rVV10, the best at each charge that the defect held. A relaxation stops, often at its first step in the second functional, once it is predicted to gain under 4 meV more in the first or 8 meV in the second, and that gain is counted. One that runs out of steps may have up to 50 meV left. The size correction (after Kumagai and Oba) uses a static permittivity of 14.5, from our DFT code's perturbation theory with r²SCAN. That functional gives this crystal a direct gap of only 0.26 eV, so the permittivity is a rough one, from a coarse k-mesh that avoids the points of high symmetry. Of two sites it is on the one that is lowest at a charge of +2, by 0.23 eV in PBEsol. Its other charges were started only there, and on another site its levels may differ.", "Aligned by the mean electrostatic potential, HSE06's valence-band top lies 0.15 eV below r²SCAN+rVV10's, and its conduction-band bottom 0.15 eV above r²SCAN+rVV10's, whose gap is 0.23 eV with the supercell's settings. Unless it is said below, a deep level stays put while those edges move, so its depth changes by that edge's shift.", "The level (+1/0) isn't given: a further electron may well be held like the one before it, but this method can't show how deeply. It isn't known whether the defect can turn negative.", "At a charge of +2, it has 4 As at 2.38 Å, where In had 4 As at 2.62 Å. At a charge of +1, with one unpaired electron and 54% of the atoms' spin on one P and three As, it has 4 As at 2.39 to 2.43 Å, where In had 4 As at 2.62 Å.", "These energies put the crystal 2 meV per atom above its competing phases of other formulas, which is within the functional's error, so it is taken as level with them, which narrows the chemical potentials' range or fixes them.", "These further numbers aren't settled. By r²SCAN+rVV10's own states, at +2, +1 and 0, (+1/0) lies 0.13 eV inside the conduction band.", "These numbers aren't settled, and are only for information. With the Fermi level at the valence-band top, the formation energy came out at 1.56 eV or less at a charge of 0. A bound isn't a run's energy, but that of the next charge with a weakly bound carrier added.", "The remaining notes are on the crystal's structure and ground state.", "In r²SCAN+rVV10, a gap as narrow as this crystal's is often half the real one, or less."]}, "run_times": {"this_property": ["Our DFT code, r²SCAN single point, 2 runs (16 atoms): 9 s (3×3×3 k-mesh) and 18 s (5×5×5 k-mesh) on 4 vCPUs (AMD EPYC).", "Our DFT code, r²SCAN single point with band energies (16 atoms, 4×4×4 k-mesh, bands at 32 k-points): 14 s on 16 vCPUs (AMD EPYC).", "Our DFT code, r²SCAN single point with band energies, 3 runs (16 atoms, 4×4×4 k-mesh): from 13 s (bands at 2 k-points) to 17 s (bands at 4 k-points) on 4 vCPUs (AMD EPYC), summing to 45 s.", "Our DFT code, HSE06 single point (16 atoms, 4×4×4 k-mesh): 1.7 min on 16 vCPUs (AMD EPYC).", "Our DFT code, HSE06 single point with band energies (16 atoms, 4×4×4 k-mesh, bands at 2 k-points): 2.8 min on 16 vCPUs (AMD EPYC).", "Our DFT code, r²SCAN DFPT permittivity and Born charges with their ground state (16 atoms, 3×3×3 k-mesh): 91 s on 16 vCPUs (AMD EPYC).", "Our DFT code, r²SCAN DFPT Γ-point phonons with their ground state (16 atoms, 3×3×3 k-mesh): 12 min on 16 vCPUs (AMD EPYC).", "pydefect, finite-size charge corrections, 6 runs: 2 to 3 s each on 4 vCPUs, summing to 14 s.", "Its runs, timed or not, include those on the perfect crystal, and any on an element, but not those behind its hull of competing phases."]}}